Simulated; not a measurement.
{"molecule": "Hf(OiPr)3", "what": "How triisopropoxohafnium ionises, takes up an electron and breaks into ions, in the gas", "formula": "C9H21HfO3", "ligands": {"OiPr": "isopropoxo"}, "about": "Each species is calculated as one molecule in vacuum, in its lowest form found. Molecules are chosen to fill series, and some have never been made.", "series": ["The ions of M(OiPr)3, in the gas", "The ions of HfX3, in the gas", "The ions of HfCl₃₋ₙ(OiPr)ₙ, in the gas", "The ions of Hf(NMe2)₃₋ₙ(OiPr)ₙ, in the gas", "The ions of Hf(OiPr)ₙ, in the gas", "Ions by the loss of OiPr from M(OiPr)3, in the gas", "Ions by the loss of X from HfX3, in the gas", "Ions by the loss of OiPr from Hf(OiPr)ₙ, in the gas"], "method": {"program": "PySCF 2.15.1, with density fitting. Our own code converges most of its orbitals, by direct minimisation, moves the atoms, and does some of its sums in a faster order.", "structures": "Relaxed in ωB97X-D3(BJ) and def2-TZVP (def2-SVP on C and H past 12 atoms), with core potentials beyond Kr, and with diffuse s and p functions for an anion. Differences of its forces gave the harmonic vibrations. Hirshfeld's charges and spins rest on spherical, spin-restricted Hartree–Fock atoms in their ground configurations, with fractional fillings.", "search": "A neutral's shapes, conformers and spins were searched with the learned potential OrbMol-v2, and then with DFT. Each ion was relaxed in its likely spins, first in def2-SVP, from the neutral's structure, from forms that the potential proposed and, with up to 8 atoms, from stretched and bent ones. It's the lowest form that any start reached, even if its bonds changed. Other isomers weren't searched for, and may lie lower.", "energies": "Differences of single points on those structures, with all electrons and scalar relativity (X2C), in x2c-TZVPPall with diffuse s, p and d functions (on H, x2c-TZVPall with a diffuse s). Each electronic state is the lowest found in ωB97X-D3(BJ), and the other methods start from it. Open shells are unrestricted, and so is a singlet where that was found to lower it. The main method is ωB97M-V, whose VV10 term is added after convergence, and B2GP-PLYP is a double hybrid. Each species has the spin that is lowest in ωB97M-V, unless all three other functionals put another lower. PBE0, and r²SCAN more so, tend to spread a hole or an extra electron too widely, which makes such ions too stable. An anion counts only if it holds its electron, in ωB97M-V and at its own structure, since the energy of one that doesn't depends on the basis.", "shared_terms": "Every method's value includes the same spin–orbit shift, from two-component X2C with Boettger's screening, in a split-valence basis, with 30% exact and 70% non-collinear Slater exchange, whose spin part is scaled where a transition metal's spin would otherwise change. In tests that scaling itself lowered a state by up to 0.14 eV (2% of an ionisation energy), and which states had it isn't recorded. The shift can also miss much of a degenerate level's lowering, which matters most in small radicals of heavy metals. Adiabatic values and thresholds are for 0 K, with the same unscaled zero-point energies. Vertical ones have none. An affinity is positive where the anion lies below the neutral.", "neutrals_whose_search_was_refined_in_PBE0-D3(BJ)_in_dft": ["Hf(OiPr)3", "OiPr"]}, "checks_against_measurements": ["On 24 measured vertical ionisation energies of transition metals' compounds (d⁰ and d¹⁰ halides and oxides, metallocenes and two carbonyls), ωB97M-V is off by a mean of 0.22 eV (2.3%), which passes the limit of 5% that was set beforehand, as do its trends. It had no case like this one, so this counts as unchecked.", "On 23 measured adiabatic ionisation energies of transition metals' compounds (small oxides, carbonyls, Cp compounds and three monofluorides), ωB97M-V is off by a mean of 0.22 eV (2.9%), which passes the limit of 5% that was set beforehand, as do its trends. It had no case like this one, so this counts as unchecked.", "On 36 measured adiabatic electron affinities of transition metals' compounds (mostly oxides and carbonyls, with only two halides), ωB97M-V is off by a mean of 0.20 eV (9.8%), which passes the limit of 12% that was set beforehand, as do its trends. It had no case like this one, so this counts as unchecked.", "On 14 measured vertical detachment energies (two thirds of them of metal halides' closed-shell anions), ωB97M-V is off by a mean of 0.13 eV (2.7%), but that is too few to judge. It gave no value for 1 more. Its mean signed error is -2.0%, and its largest is 0.22 eV. Its differences between related molecules are 17% off, and 5 of the 5 that are clearly not zero have the right sign. The other methods' mean errors are PBE0-D3(BJ) 11.1% on 14, r²SCAN-D4 15.0% on 14, B2GP-PLYP-D3(BJ) 5.4% on 14, CCSD(T) 1.2% on 14.", "On 16 measured thresholds of dissociative ionisation (of halomethanes, three hydrides and three carbonyls), ωB97M-V is off by a mean of 0.25 eV (2.1%), which passes the limit of 3% that was set beforehand, as do its trends. It had no case like this one, so this counts as unchecked.", "Vertical affinities and the other thresholds have no check of their own."], "check_of_the_search": "120 of these molecules, of up to 25 atoms, were drawn at random and calculated again from other starts, with twice the search. Of 63 main-group ones, 59 kept their ionisation energies and adiabatic affinity within 0.05 eV (about 0.5% of an ionisation energy), and in 1 a value changed by over 0.2 eV or only one search found the ion. Of 57 with a transition metal, 54 kept their ionisation energies and adiabatic affinity within 0.05 eV (about 0.5% of an ionisation energy), and in none a value changed by over 0.2 eV or only one search found the ion.", "check_in_a_second_code": "Psi4 1.11 repeated ωB97M-V's single points for 56 small molecules drawn at random, from its own first guess and with no search for the electronic state. Of 99 adiabatic ionisation energies and affinities, 88 agree within 0.02 eV (about 0.2% of an ionisation energy, or 1% of an affinity), and 9 differ by over 0.1 eV. In 8 of those Psi4's total energies are the higher, as they would be if it stopped in a higher state. The median difference is 0.3 meV. ", "ionisation": {"vertical_ionisation_energy": {"eV": {"ωB97M-V": 6.01, "PBE0-D3(BJ)": 6.05, "r²SCAN-D4": 6.12, "B2GP-PLYP-D3(BJ)": 5.95}, "agreement": "They agree on its sign, and span 0.17 eV (3% of ωB97M-V's).", "of_which_eV": {"spin–orbit": 0.0}}, "adiabatic_ionisation_energy": {"eV": {"ωB97M-V": 5.66, "PBE0-D3(BJ)": 5.67, "r²SCAN-D4": 5.7, "B2GP-PLYP-D3(BJ)": 5.62}, "agreement": "They agree on its sign, and span 0.08 eV (1% of ωB97M-V's).", "of_which_eV": {"zero-point": 0.06, "spin–orbit": -0.05}}, "the_ion's_relaxation_from_the_neutral's_structure_in_ωB97M-V_eV": -0.35, "the_orbital_that_is_emptied_in_ωB97M-V": {"percent_on": {"Hf 5d": 54, "Hf 6s": 40, "beyond the free atoms' filled and partly filled shells": 4}, "rms_radius_Å": 1.7, "without_that_electron_it_is_a": "singlet"}}, "attachment": {"vertical_electron_affinity": {"eV": {"ωB97M-V": 0.27, "PBE0-D3(BJ)": 0.22, "r²SCAN-D4": 0.19, "B2GP-PLYP-D3(BJ)": 0.31}, "agreement": "They agree on its sign, and span 0.12 eV (44% of ωB97M-V's).", "of_which_eV": {"spin–orbit": 0.0}}, "adiabatic_electron_affinity": {"eV": {"ωB97M-V": 0.34, "PBE0-D3(BJ)": 0.27, "r²SCAN-D4": 0.23, "B2GP-PLYP-D3(BJ)": 0.35}, "agreement": "They agree on its sign, and span 0.12 eV (35% of ωB97M-V's).", "of_which_eV": {"zero-point": 0.06, "spin–orbit": -0.01}}, "anion's_vertical_detachment_energy": {"eV": {"ωB97M-V": 0.4, "PBE0-D3(BJ)": 0.33, "r²SCAN-D4": 0.3, "B2GP-PLYP-D3(BJ)": 0.42}, "agreement": "They agree on its sign, and span 0.12 eV (30% of ωB97M-V's).", "of_which_eV": {"spin–orbit": 0.0}}, "the_ion's_relaxation_from_the_neutral's_structure_in_ωB97M-V_eV": -0.02, "the_extra_electron's_orbital_in_the_relaxed_anion_in_ωB97M-V": {"percent_on": {"Hf 6s": 46, "Hf 5d": 43, "beyond the free atoms' filled and partly filled shells": 6}, "rms_radius_Å": 2.4, "without_that_electron_it_is_a": "doublet"}}, "breaking": {"a_threshold_is": "The least energy that an electron has to bring, for two parts at rest in their lowest forms. An ion can appear later than that, since no barrier or rate of breaking is calculated, and attachment happens only at the molecule's resonances, which aren't calculated either. A negative threshold means that the step gives out energy. To break a bond into neutrals or an ion pair, an electron usually has to excite the molecule first, which can take several eV more than the energy given. Only the breaks that are listed were calculated, and another, such as one within a ligand or the loss of H2 or HX, may need less.", "breaks": [{"parts": [{"species": "Hf(OiPr)2", "name": "diisopropoxohafnium", "spins": {"Hf(OiPr)2": "singlet", "Hf(OiPr)2⁺": "doublet", "Hf(OiPr)2⁻": "doublet"}, "in_ωB97M-V_eV": {"adiabatic ionisation energy": 6.11, "adiabatic electron affinity": 0.12}}, {"species": "OiPr", "name": "isopropoxyl radical", "spins": {"OiPr": "doublet", "OiPr⁺": "singlet", "OiPr⁻": "singlet"}, "in_ωB97M-V_eV": {"adiabatic ionisation energy, to OiPr⁺ (rearranged)": 5.56, "adiabatic electron affinity": 1.72}, "notes": ["OiPr⁺ has 1 stretched or broken C–H bond (1.89 Å) and 1 new O–H contact at a bonding distance (0.98 Å).", "In the search's def2-SVP, the lowest form with the neutral's bonds is a triplet 4.2 eV higher, which may not be a minimum."]}], "thresholds": [{"bond dissociation energy at 0 K": "Hf(OiPr)3 → Hf(OiPr)2 + OiPr", "eV": {"ωB97M-V": 4.83, "PBE0-D3(BJ)": 4.94, "r²SCAN-D4": 5.26, "B2GP-PLYP-D3(BJ)": 5.0}, "agreement": "They agree on its sign, and span 0.43 eV (9% of ωB97M-V's).", "of_which_eV": {"zero-point": -0.07, "spin–orbit": 0.04}}, {"dissociative ionisation": "e⁻ + Hf(OiPr)3 → Hf(OiPr)2⁺ + OiPr + 2 e⁻", "eV": {"ωB97M-V": 10.94, "PBE0-D3(BJ)": 10.71, "r²SCAN-D4": 10.8, "B2GP-PLYP-D3(BJ)": 10.93}, "agreement": "They agree on its sign, and span 0.23 eV (2% of ωB97M-V's).", "of_which_eV": {"zero-point": -0.04, "spin–orbit": 0.0}, "dissociation_energy_of_Hf(OiPr)3⁺_into_these_in_ωB97M-V_eV": 5.27}, {"dissociative ionisation": "e⁻ + Hf(OiPr)3 → Hf(OiPr)2 + OiPr⁺ (rearranged) + 2 e⁻", "eV": {"ωB97M-V": 10.39, "PBE0-D3(BJ)": 10.59, "r²SCAN-D4": 10.95, "B2GP-PLYP-D3(BJ)": 10.59}, "agreement": "They agree on its sign, and span 0.56 eV (5% of ωB97M-V's).", "of_which_eV": {"zero-point": -0.02, "spin–orbit": 0.04}, "dissociation_energy_of_Hf(OiPr)3⁺_into_these_in_ωB97M-V_eV": 4.73}, {"dissociative attachment": "e⁻ + Hf(OiPr)3 → Hf(OiPr)2⁻ + OiPr", "eV": {"ωB97M-V": 4.71, "PBE0-D3(BJ)": 4.69, "r²SCAN-D4": 4.79, "B2GP-PLYP-D3(BJ)": 4.89}, "agreement": "They agree on its sign, and span 0.20 eV (4% of ωB97M-V's).", "of_which_eV": {"zero-point": -0.13, "spin–orbit": -0.03}, "dissociation_energy_of_Hf(OiPr)3⁻_into_these_in_ωB97M-V_eV": 5.05}, {"dissociative attachment": "e⁻ + Hf(OiPr)3 → Hf(OiPr)2 + OiPr⁻", "eV": {"ωB97M-V": 3.11, "PBE0-D3(BJ)": 3.31, "r²SCAN-D4": 3.59, "B2GP-PLYP-D3(BJ)": 3.22}, "agreement": "They agree on its sign, and span 0.48 eV (15% of ωB97M-V's).", "of_which_eV": {"zero-point": -0.12, "spin–orbit": 0.04}, "dissociation_energy_of_Hf(OiPr)3⁻_into_these_in_ωB97M-V_eV": 3.44}, {"ion pair": "e⁻ + Hf(OiPr)3 → Hf(OiPr)2⁺ + OiPr⁻ + e⁻", "eV": {"ωB97M-V": 9.22, "PBE0-D3(BJ)": 9.09, "r²SCAN-D4": 9.13, "B2GP-PLYP-D3(BJ)": 9.15}, "agreement": "They agree on its sign, and span 0.13 eV (1% of ωB97M-V's).", "of_which_eV": {"zero-point": -0.1, "spin–orbit": 0.0}}]}], "notes": ["In ωB97M-V the lowest dissociative ionisation here is e⁻ + Hf(OiPr)3 → Hf(OiPr)2 + OiPr⁺ (rearranged) + 2 e⁻, at 10.39 eV. Another is lower in r²SCAN-D4.", "Of the thresholds given, the lowest whose ion keeps its own bonds is e⁻ + Hf(OiPr)3 → Hf(OiPr)2⁺ + OiPr + 2 e⁻, at 10.94 eV.", "In ωB97M-V the lowest dissociative attachment here is e⁻ + Hf(OiPr)3 → Hf(OiPr)2 + OiPr⁻, at 3.11 eV. It's the lowest in the other methods too."]}, "structures": [{"species": "Hf(OiPr)3", "spin": "doublet", "⟨S²⟩_in_ωB97M-V": 0.75, "in_ωB97X-D3(BJ)": {"parts": [{"part": "Hf", "count": 1, "Hirshfeld_charge_e": 0.63, "Hirshfeld_spin": 0.94}, {"part": "OiPr", "count": 3, "distances_Å": {"Hf–O": 1.931}, "Hirshfeld_charge_e": -0.21, "Hirshfeld_spin": 0.02}], "angles_degrees": {"O–Hf–O": [119, 120]}, "zero_point_energy_eV": 8.019, "atoms_Å": "Hf 0.000 0.000 0.000; C -1.190 0.025 3.894; C -1.342 -1.081 2.854; C -0.645 -2.371 3.274; O -0.833 -0.646 1.618; H -1.627 -0.276 4.859; H -1.695 0.943 3.555; H -0.123 0.254 4.050; H -2.420 -1.291 2.717; H 0.432 -2.190 3.419; H -1.064 -2.758 4.217; H -0.765 -3.142 2.497; C 2.043 -1.290 -3.251; C 1.119 -2.091 -2.339; C 1.834 -3.262 -1.670; O 0.572 -1.246 -1.357; H 2.888 -0.884 -2.671; H 2.447 -1.922 -4.059; H 1.499 -0.449 -3.706; H 0.282 -2.488 -2.944; H 1.142 -3.808 -1.011; H 2.228 -3.964 -2.421; H 2.675 -2.893 -1.061; C 1.140 3.392 -1.900; C 0.758 3.216 -0.433; C -0.409 4.110 -0.025; O 0.433 1.870 -0.186; H 1.975 2.723 -2.162; H 1.446 4.429 -2.107; H 0.282 3.144 -2.546; H 1.633 3.471 0.194; H -1.297 3.876 -0.636; H -0.665 3.949 1.033; H -0.159 5.173 -0.166"}}, {"species": "Hf(OiPr)3⁺", "spin": "singlet", "starts_relaxed": {"by the learned potential": 40, "by DFT": 3}, "in_ωB97X-D3(BJ)": {"parts": [{"part": "Hf", "count": 1, "Hirshfeld_charge_e": 1.17}, {"part": "OiPr", "count": 3, "distances_Å": {"Hf–O": 1.873}, "Hirshfeld_charge_e": -0.05}], "angles_degrees": {"O–Hf–O": [112]}, "zero_point_energy_eV": 8.076, "atoms_Å": "Hf 0.000 0.000 0.000; C -0.661 -0.121 3.917; C -0.915 -1.227 2.906; C -0.016 -2.439 3.089; O -0.721 -0.702 1.580; H -0.862 -0.485 4.935; H -1.314 0.744 3.728; H 0.389 0.210 3.872; H -1.972 -1.537 2.948; H 1.045 -2.144 3.035; H -0.192 -2.897 4.075; H -0.215 -3.198 2.318; C 3.499 -1.479 -1.042; C 2.151 -2.158 -1.227; C 1.988 -3.422 -0.399; O 1.111 -1.229 -0.873; H 3.664 -1.233 0.019; H 4.309 -2.149 -1.367; H 3.559 -0.555 -1.636; H 1.993 -2.387 -2.294; H 0.989 -3.862 -0.545; H 2.738 -4.170 -0.697; H 2.127 -3.203 0.672; C 1.867 2.687 2.202; C 1.750 2.694 0.686; C 3.079 2.508 -0.028; O 0.853 1.643 0.285; H 0.879 2.793 2.674; H 2.499 3.523 2.537; H 2.330 1.749 2.549; H 1.274 3.632 0.354; H 3.557 1.566 0.283; H 2.940 2.493 -1.120; H 3.761 3.336 0.218"}}, {"species": "Hf(OiPr)3⁻", "spin": "singlet", "spins_relaxed": ["singlet", "triplet"], "starts_relaxed": {"by the learned potential": 72, "by DFT": 6}, "in_ωB97X-D3(BJ)": {"parts": [{"part": "Hf", "count": 1, "Hirshfeld_charge_e": 0.16}, {"part": "OiPr", "count": 3, "distances_Å": {"Hf–O": 1.955}, "Hirshfeld_charge_e": -0.38}], "angles_degrees": {"O–Hf–O": [119, 120, 121]}, "zero_point_energy_eV": 7.96, "atoms_Å": "Hf 0.000 0.000 0.000; C -1.694 -1.155 3.628; C -2.265 -1.023 2.213; C -2.736 -2.374 1.668; O -1.324 -0.461 1.363; H -2.447 -1.559 4.328; H -1.361 -0.171 3.993; H -0.818 -1.825 3.616; H -3.148 -0.350 2.263; H -1.882 -3.070 1.609; H -3.517 -2.820 2.309; H -3.140 -2.247 0.651; C 1.820 -2.864 -2.434; C 0.386 -2.337 -2.338; C -0.589 -3.436 -1.904; O 0.323 -1.263 -1.463; H 2.153 -3.224 -1.447; H 1.896 -3.690 -3.163; H 2.499 -2.054 -2.744; H 0.081 -1.992 -3.349; H -1.610 -3.028 -1.844; H -0.584 -4.284 -2.612; H -0.311 -3.805 -0.903; C 0.899 3.611 1.530; C 1.540 2.947 0.308; C 3.055 2.804 0.479; O 0.962 1.710 0.070; H -0.189 3.700 1.380; H 1.318 4.617 1.711; H 1.068 2.988 2.425; H 1.356 3.604 -0.569; H 3.275 2.164 1.349; H 3.490 2.323 -0.411; H 3.538 3.788 0.624"}}], "run_times": ["ωB97X-D3(BJ) relaxations of a neutral species, with its vibrations, and its single points in four functionals and with spin–orbit coupling, and its ions at that structure, its Hartree–Fock orbitals and its dipole in small fields, in PySCF, 2 runs (23 to 34 atoms): 1,071 to 4,669 s each on 16 vCPUs (AMD EPYC, Intel Xeon).", "search over the ions' shapes, conformers and spins, with the learned potential OrbMol-v2, 3 runs (11 to 34 atoms): 86 to 412 s each on 4 vCPUs (AMD EPYC).", "ωB97X-D3(BJ) relaxations of a cation, with its vibrations, and its single points in four functionals and with spin–orbit coupling, in PySCF, 2 runs (23 to 34 atoms): 877 to 4,532 s each on 16 vCPUs (AMD EPYC).", "ωB97X-D3(BJ) relaxations of an anion, with its vibrations, and its single points in four functionals and with spin–orbit coupling, in PySCF, 2 runs (23 to 34 atoms): 1,697 to 3,061 s each on 16 vCPUs (AMD EPYC).", "search over shapes, conformers and spins, with the learned potential OrbMol-v2 (23 atoms): 113 s on 4 vCPUs (AMD EPYC).", "ωB97X-D3(BJ) relaxations of a neutral species, with its vibrations, and its single points in four functionals and with spin–orbit coupling, and its ions at that structure, its Hartree–Fock orbitals and its dipole in small fields, in PySCF (11 atoms): 657 s on 4 vCPUs (AMD EPYC).", "ωB97X-D3(BJ) relaxations of a cation, with its vibrations, and its single points in four functionals and with spin–orbit coupling, in PySCF (11 atoms): 291 s on 4 vCPUs (AMD EPYC).", "ωB97X-D3(BJ) relaxations of an anion, with its vibrations, and its single points in four functionals and with spin–orbit coupling, in PySCF (11 atoms): 451 s on 4 vCPUs (AMD EPYC)."]}